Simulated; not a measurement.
{"formula": "C8H4FN3O3", "space_group": "P-1", "property": "effective masses", "method": {"name": "r²SCAN+rVV10 without spin–orbit coupling or phonons, as the bare bands' conductivity masses, averaged over each edge's carriers at 300 K", "program": "The DFT code and BoltzTraP2 26.3.1", "known_error": "We have no test on crystals of molecules or on bands as narrow as its electrons', whose masses depend strongly on the functional, and whose real carriers often hop as small polarons."}, "notes": ["A carrier's mass is the harmonic mean over directions.", "The distance to the next band is the least at one k-point, among the states within 0.1 eV of the edge.", "Coordinates of k are in the reciprocal axes of the conventional cell.", "The remaining notes are on the crystal's structure and ground state.", "In a crystal of molecules, the gap in r²SCAN+rVV10 was typically 35 to 45% narrower than by G₀W₀ in our tests."], "structure": {"cell": {"a": 5.507, "b": 8.113, "c": 8.624, "alpha": 80.34, "beta": 89.39, "gamma": 80.54}, "sites": [["C", "2i", 0.0018, 0.1282, 0.2784], ["C", "2i", 0.0278, 0.2097, 0.1175], ["C", "2i", 0.0986, 0.3568, 0.8103], ["C", "2i", 0.0949, 0.7372, 0.155], ["C", "2i", 0.127, 0.8116, 1.0014], ["C", "2i", 0.2171, 0.3085, 0.083], ["C", "2i", 0.2507, 0.3806, 0.9265], ["C", "2i", 0.3341, 0.2657, 0.3407], ["H", "2i", 0.1577, 0.1038, 0.4983], ["H", "2i", 0.2737, 0.885, 0.9734], ["H", "2i", 0.3926, 0.4583, 0.8951], ["H", "2i", 0.4491, 0.2847, 0.4355], ["O", "2i", 0.1449, 0.9696, 0.6793], ["O", "2i", 0.2635, 0.6667, 0.4047], ["O", "2i", 0.3996, 0.8635, 0.2422], ["N", "2i", 0.1625, 0.1658, 0.3835], ["N", "2i", 0.2631, 0.7573, 0.2755], ["N", "2i", 0.3681, 0.3375, 0.1974], ["F", "2i", 0.1404, 0.4251, 0.6635]], "relaxed_in": "r²SCAN+rVV10", "starting_structure": "a measured one from the Crystallography Open Database"}, "values": {"electron_mass_mₑ": 6.6, "electron_masses_by_direction_mₑ": {"at 11° from [101]": 3.3, "at 19° from [110]": 10, "at 21° from [1−1−1]": 18}, "electron_density_of_states_mass_mₑ": 9.4, "effective_density_of_conduction_states_at_300_K_per_cm3": 7.3e+20, "conduction_bottom_at": "near k = (0.33, 0.46, −0.21)", "distance_to_the_next_conduction_band_eV": 0.0, "hole_mass_mₑ": 2.4, "hole_masses_by_direction_mₑ": {"at 11° from b": 1.3, "at 15° from the normal to the bc plane": 3.5, "at 11° from c": 5.6}, "hole_density_of_states_mass_mₑ": 2.6, "effective_density_of_valence_states_at_300_K_per_cm3": 1e+20, "valence_top_at": "Γ", "distance_to_the_next_valence_band_eV": 0.49}, "ground_state": {"method": "r²SCAN+rVV10", "program": "dft", "energy_above_hull_meV_per_atom": 382, "magnetic_order": "none"}, "notes_on_the_results": {"notes": ["The remaining notes are on the crystal's structure and ground state.", "Its volume ends 7% smaller than in the measured structure from which it began. The calculation leaves out thermal and zero-point expansion."]}, "run_times": {"this_property": ["r²SCAN+rVV10 single point with band energies, 6 runs (38 atoms, 24 k-points): from 11 s (bands at 1 k-point) to 35 s (bands at 299 k-points) on 16 vCPUs, summing to 2.2 min.", "BoltzTraP2, band interpolation and Boltzmann transport (38 atoms, 4 bands, 473 irreducible k-points): 8 s on 4 vCPUs (AMD EPYC).", "Together these used 35 vCPU-minutes."]}}